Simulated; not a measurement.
{"property": "core-level binding energies and their shifts (XPS)", "surface": "hydroxylated monoclinic HfO₂(-111), with 2.3 terminal OH and 2.3 bridging OH per nm²", "species": "HI (hydrogen iodide), adsorbed whole. Its I is bonded to 1 Hf of the surface.", "structure_from": "r²SCAN+rVV10 in our DFT code relaxed it, after a search with a learned potential. It's the lowest structure found in which the adsorbate stays whole, but the search also met a lower product of a reaction. In that functional it lies at -0.56 eV from the clean slab and the free adsorbate.", "series": ["Core levels after adsorption of the hydrogen halides on hydroxylated monoclinic HfO₂(-111), with 2.3 terminal OH and 2.3 bridging OH per nm², changing the halogen", "Core levels after adsorption of HI on hydroxylated crystalline oxides, changing the oxide", "Core levels after adsorption of HI on the metals, nitrides and oxides that meet in selective deposition, changing the surface", "Core levels after adsorption of HI on monoclinic HfO₂(-111), changing how the surface is ended"], "slab": "The slab was cut from the bulk crystal, with 3 trilayers, of which the lowest is held. Water was split on it, at places that were sought with the learned potential PET-MAD and ranked in r²SCAN+rVV10. Its back has the same ending, which is held too. Here its cell has 13 H, 78 O, 36 Hf and I in all, on 1.31 nm², which makes 0.76 of the added species per nm². A terminal OH can lean over to bridge two Hf at almost no change of energy, so an adsorbate can move it. On the like face of ZrO₂ every OH is bridging.", "definition": "A binding energy is the energy that takes one electron out of that atom's core shell, with the other electrons relaxed and the nuclei held, as in the main line of an X-ray photoelectron spectrum (XPS). It counts from the clean face's vacuum level, with the substrate's own lines held where they are on the clean face, as spectra are aligned in practice. A measured spectrum counts from the sample's Fermi level, and so lies several eV lower, so it's the distances between the lines here, the substrate's included, that compare with one. A shift is this line less the other, so that a positive one is a higher binding energy. Its initial-state part is the change in the depth of the shell's Kohn–Sham level without a hole, and its final-state part is the rest, which is negative where the hole is better screened. Satellites, multiplets and vibrations are left out.", "method": "Plane-wave PAW DFT in VASP 6.6.1, in r²SCAN, HSE06 and PBEsol, all on that one structure, with a cutoff of 450 eV, real-space projectors, Gaussian smearing of 0.05 eV, the Γ point, and the Coulomb kernel cut off across the vacuum. The PAW files are H, O, Hf_sv_GW and I. Each energy is the difference of two self-consistent total energies, with and without the hole (ΔSCF). The hole is spherical and has no spin, and the rest of the core is frozen. The runs have no spin. The electron leaves the slab. Our own classical correction turns the thin slab, with a hole in every cell, into a thick solid with one hole. It treats the hole as a charge in a layered dielectric (after Komsa and Pasquarello, Phys. Rev. Lett. 110, 095505, 2013), whose permittivity is the slab's own answer to a field in r²SCAN. With a hole the bands' fillings are held, with few or no empty bands, so VASP's warnings of too few bands and of their order are expected. The energy is minimised until a step gains under 3 meV, or for at most 16 steps (twice, if those still gain over 30), in PBEsol from the ground state's orbitals, and then in each other functional from the last one's. That aims at the state which grows out of the ground state, though where the hole pulls an empty level down, electrons can drift into it. Charges are Bader's, from critic2, and count the hole's own. They're only a rough guide to a shift, since a hole makes its atom's basin swell, and the border between two atoms of one element moves easily. So a species' gain of Bader electrons overstates what the hole draws from the slab, most of all where its atom is bonded to the surface. A bond here is a distance within about 0.4 Å of the sum of two covalent radii.", "scale": "The calculation gives only differences, so each functional is made to match one measured line of each element, which no shift depends on: I 3d5/2 at 627.56 eV in HI gas (as given by Beach, 1985); Hf 4f7/2 at 14.2 eV from the Fermi level in hafnium (as given by the X-Ray Data Booklet), with HSE06 made to match r²SCAN on HfCl4 gas instead; O 1s at 539.9 eV in H2O gas (as given by Ozaki et al., 2016). ", "known_errors": "Our lab check was on OH, water and small molecules on oxides, half of them on TiO₂. r²SCAN missed 14 measured shifts between two lines of one element in one sample by 0.30 eV on average, or 11% of their mean size (HSE06 by 0.31 eV and PBEsol by 0.29 eV), and by 1.1 at most, and had the right sign in 14 of the 14 of 0.2 eV or more. It missed 4 distances between lines of unlike elements by 0.34 eV on average, or 0.16% (HSE06 by 0.26 eV and PBEsol by 0.53 eV), and by 0.5 at most. That met our own marks. It had no case like this one, with such a species on this sort of substrate, so these values' errors may be larger. A transition metal's own line in a compound is less sure: r²SCAN missed 6 measured shifts of Ti, Cr, Fe and Co between gases by 0.45 eV on average, or 18% (HSE06 by 0.30 eV). The scale of Hf is set in a metallic crystal, and carries over to other materials less well. On such scales r²SCAN's binding energies of gases were off from measurements by -0.1 to +0.1 eV for Sn, -1.2 to -0.3 eV for Ti, -1.1 to -0.3 eV for Cr, +0.3 to +0.4 eV for Fe and +0.2 to +0.9 eV for Co (at most 0.3%), and no other element was tested. A distance between such a line and another element's has that error too, and shifts between like compounds should be surer. On the molecules by which we chose the PAW files, r²SCAN's shifts differed on average from those of all-electron PySCF, whose whole core relaxes, by 0.05 eV for I (1%; 3 molecules; 0.32 eV in the final-state part alone), 0.04 eV for Hf (2%; 3 molecules; 0.25 eV in the final-state part alone) and 0.03 eV for O (2%; 8 molecules; 0.05 eV in the final-state part alone). In tests on a few insulators and semiconductors, a line moved by 0.03 eV on average and 0.16 at most with the holes twice as far apart, at the same coverage (21 holes, in PBEsol); by 0.03 eV on average and 0.10 at most with a thicker slab (9 holes, in PBEsol); by 0.01 eV on average and 0.08 at most with a finer k-mesh (15 holes, in PBEsol); by 0.03 eV on average and 0.13 at most with a cutoff of 600 eV and exact projectors (9 holes, in r²SCAN). Between our thin slabs of one compound, the distance of the substrate's own lines from each other varies by up to about 0.4 eV (0.7 in SrTiO₃). No shift of a surface species from a free molecule was checked against measurements, and such a one also has the error of the face's vacuum level. The lines are for this coverage, and include the field of the species in the other cells. In three PBEsol tests outside metals, a quarter of the coverage moved a line by 0.14 to 0.37 eV, or 14 to 27% of the species' change to the vacuum level. A line also depends on its structure: bonds 0.02 Å shorter moved one molecule's Hf 4f by 0.22 eV.", "substrate": {"about": "Its own lines are of a hole on one atom near the clean slab's middle, which is only 5 Å under its outermost atoms, moved by their initial-state shifts to the mean of that element's atoms there.", "binding_energy_eV": {"Hf 4f7/2": {"r²SCAN": 21.33, "HSE06": 21.31, "PBEsol": 20.97}, "O 1s": {"r²SCAN": 535.2, "HSE06": 535.2, "PBEsol": 535.35}}, "standard_deviation_of_those_atoms'_levels_in_r²SCAN_eV": {"Hf": 0.05, "O": 0.21}, "electronic_permittivity_in_the_slab's_middle_in_r²SCAN": 4.5, "change_of_the_vacuum_level_from_the_clean_face's_in_r²SCAN_eV": -0.12}, "lines": [{"line": "I 3d5/2", "atom": "I1", "which_is": "I in HI, bonded to H, and to Hf of the surface", "atoms_like_it_with_itself": 1, "bond_lengths_ang": {"H": [1.63], "surface Hf": [3.34]}, "height_over_the_clean_face's_outermost_heavy_atom_ang": 1.4, "binding_energy_eV": {"r²SCAN": 626.34, "HSE06": 626.36, "PBEsol": 626.23}, "shifts": [{"from": "free HI's I bonded to H", "eV": {"r²SCAN": -1.22, "HSE06": -1.2, "PBEsol": -1.33}, "initial-state_part_in_r²SCAN_eV": 0.35, "final-state_part_in_r²SCAN_eV": -1.57}], "in_r²SCAN": {"bader_charge_without_and_with_the_hole_e": [0.13, 0.61], "species'_gain_of_bader_electrons_with_the_hole": 0.2, "correction_for_the_hole's_images_already_included_eV": 2.72}}, {"line": "Hf 4f7/2", "atom": "Hf2", "which_is": "surface Hf bonded to 6 O, and to I of the species", "atoms_like_it_with_itself": 1, "bond_lengths_ang": {"O": [2.0, 2.11, 2.13, 2.13, 2.16, 2.25], "species I": [3.34]}, "height_over_the_clean_face's_outermost_heavy_atom_ang": -1.9, "binding_energy_eV": {"r²SCAN": 21.48, "HSE06": 21.47, "PBEsol": 21.12}, "shifts": [{"from": "the substrate's own line", "eV": {"r²SCAN": 0.15, "HSE06": 0.17, "PBEsol": 0.14}, "initial-state_part_in_r²SCAN_eV": 0.14, "final-state_part_in_r²SCAN_eV": 0.01}], "in_r²SCAN": {"bader_charge_without_and_with_the_hole_e": [2.62, 2.73], "correction_for_the_hole's_images_already_included_eV": 2.29}}], "agreement_of_the_functionals": {"shifts_whose_sign_they_agree_on": 2, "shifts_whose_sign_they_disagree_on": 0, "their_mean_span": "0.08 eV, or 12% of the shifts' mean size"}, "clean_face's_top_atoms'_binding_energies_in_r²SCAN_eV": ["Hf bonded to 7 O, 1.9 Å deep: 21.28", "Hf bonded to 7 O, 2.2 Å deep: 21.59", "Hf bonded to 6 O, 1.9 Å deep: 21.52"], "structure": {"about": "In Å, with z along the outward normal. The atoms with lines are numbered, and the rest of the species and the slab's nearest atoms follow.", "cell_ang": [[11.87, 0.0, 0.0], [-4.945, 11.033, 0.0], [0.0, 0.0, 23.0]], "atoms": ["I1 0.00 0.00 0.00", "Hf2 -0.75 0.31 -3.24", "H -1.30 0.74 0.65", "O -0.69 0.09 -5.23", "O 1.28 0.88 -3.15", "O 0.37 -1.51 -3.32", "O -2.00 -1.27 -2.56", "O -1.18 2.36 -2.71", "O -2.81 0.76 -4.01", "H -2.71 2.09 -0.86", "O 2.10 -1.48 -1.35", "O -3.52 2.12 -1.37", "Hf 2.36 -0.96 -3.32", "Hf -2.47 0.89 -6.10", "Hf -3.77 -1.23 -3.60", "H 2.92 -1.53 -0.85", "Hf -0.90 -3.11 -3.07", "Hf -3.25 2.71 -3.30"]}, "run_times": ["the ground state of a slab in VASP, in PBEsol and then r²SCAN and then HSE06, with its answer to a field (128 atoms): 2,473 s on 16 vCPUs (Intel Xeon).", "a core hole of a slab in VASP, in PBEsol and then r²SCAN and then HSE06, 2 runs (128 atoms): 2,133 to 2,428 s each on 16 vCPUs (AMD EPYC)."]}